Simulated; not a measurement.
{"material": "TaN on InP(001)", "family": "semiconductors under one contact", "design": {"semiconductor": "InP", "face": "(001)", "contact": "TaN"}, "name": "TaN on InP(001)", "semiconductor": "InP", "semiconductor_face": "(001)", "contact": "TaN", "contact_structure": "rock salt", "contact_space_group": "Fm-3m", "spin": "none, so any magnetic order is left out", "terminating_element": null, "segregated_element": null, "method": "Periodic cells of alternating semiconductor and contact, each with two interfaces and its own orientation of the contact, which takes the strain. The learned potential PET-MAD chose each cell's endings and arrangement. Our DFT code then relaxed all but the semiconductor's middle in r²SCAN (PAW, 480 eV). A barrier joins r²SCAN's Fermi level to the bulk's HSE06 band edges through the electrostatic potential in that middle, with spin–orbit coupling in the valence edge. It and the interface energy are means of the cell's two interfaces. The interface energy is against the bulk semiconductor and a bulk supercell of the strained contact that is free to distort, at the chemical potentials given, which are in the middle of any range that is left free, and against the pure element for any added atoms. That supercell has the area in which the cell was searched, and is at least 8 Å thick. The interface energy with no reservoir has each cell at the potentials that favour it least, of those that the two crystals allow. A relaxation has settled once its forces are under 0.12 eV/Å and the next step promises under 0.03 eV, or once they are under 0.35 eV/Å and two steps have gained under 0.03 eV.", "check_against_measurements": {"summary": "The calculated electron barriers were compared with 84 published values, for cleanly laid metals and a few silicides on 16 semiconductors, and their difference between two semiconductors under one contact was 0.42 eV off (root mean square), or 0.38 eV without two partly finished cases. Diamond, SiC, GaN and ZnO were then set aside, as their barriers had been 0.6 to 1.2 eV off in separate checks of changing the contact, and on the other eleven it was 0.30 eV off, against 0.58 eV for predicting none, with barriers that were 0.16 eV too low on average, and nearly 0.4 eV on ZnS, ZnTe and CdTe. The difference between two contacts on one III–V crystal was worse than predicting none, and so was that between two nitrides or other such compounds on Si or Ge. On Ge, counting a later comparison, six of the seven contacts that were calculated under 0.35 eV measure 0.49 to 0.60. The ordered alloys, InAs, GaSb, AlSb, AlP, BP, BAs, BeTe, CdSe, the polar faces of CdS, compound contacts on any of these but Si and Ge, hole barriers, interface energies and the effect of changing the face are unchecked.", "properties": {"electron barrier": {"bar": "missed, with an error in a change of 0.42 eV, against a bar of 0.40 and 1.50 for predicting no change, once two partly finished cases are counted", "least_change_taken_as_resolved": "0.45 eV"}}, "failed": {"a barrier's change between two contacts on one III–V crystal": "an error in a change of 0.22 eV, against a bar of 0.40 and 0.17 for predicting no change", "a barrier's change between two nitrides or other such compounds on Si or Ge": "an error in a change of 0.36 eV, against a bar of 0.40 and 0.26 for predicting no change"}}, "notes": ["every interface is clean and at 0 K; the search lets the outer 3 to 4 Å of each crystal mix, which for a reactive metal can take up most or all of the contact, as that may be only 11 Å thick", "the search is short and can miss the lowest arrangement, and the barriers have no image lowering or band bending", "the k-mesh is shifted to leave out the zone's centre, so states at a band's very edge aren't sampled; a negative barrier means that the Fermi level lies in the band, and its size is rough", "VASP supplied the band edges' small steps from the k-mesh to the true extrema, and the spin–orbit shift"], "caution": "Some of these results are doubtful; see the notes after them.", "electron_barrier_eV": 0.3, "hole_barrier_eV": 1.03, "hse06_band_gap_eV": 1.34, "interface_energy_J_per_m2": 0.93, "interface_energy_with_no_reservoir_J_per_m2": 1.57, "values_are": "means over the cells", "cells_without_a_result": 0, "barrier_standard_error_eV": 0.09, "barrier_standard_error_is": "from the difference between a cell's two interfaces", "chemical_potentials_against_the_elements_eV": {"In": -0.38, "P": -0.38, "Ta": -0.96, "N": -0.96}, "cells": [{"contact_face": "(100)", "contact_strains_percent": [0.1, 0.1], "area_angstrom2": 87.1, "formula": "In40N53P47Ta52", "electron_barrier_eV": 0.39, "hole_barrier_eV": 0.95, "interface_energy_J_per_m2": 0.78, "rough_electron_barriers_at_the_semiconductors_upper_and_lower_faces_from_the_field_in_its_middle_eV": [0.56, 0.22], "k_mesh": [4, 4, 1], "largest_force_eV_per_angstrom": 0.257, "relaxation_settled": false, "thickest_mixed_layer_angstrom": 0.0, "contact_atoms": 105, "contact_atoms_over_3.6_angstrom_from_the_semiconductors": 71, "structure_from_the_learned_potential": {"lattice_angstrom": [[4.174, 8.349, 0.0], [-8.349, 4.174, 0.0], [1.16, -1.052, 39.507]], "species": ["N", "N", "N", "N", "N", "N", "N", "N", "Ta", "N", "Ta", "Ta", "Ta", "Ta", "Ta", "Ta", "Ta", "Ta", "N", "N", "Ta", "Ta", "N", "Ta", "Ta", "N", "N", "N", "Ta", "N", "Ta", "N", "N", "Ta", "Ta", "P", "P", "P", "P", "P", "P", "P", "In", "In", "In", "In", "In", "P", "P", "P", "P", "P", "In", "In", "In", "In", "In", "P", "P", "P", "P", "P", "In", "In", "In", "In", "In", "P", "P", "P", "P", "P", "In", "In", "In", "In", "In", "P", "P", "P", "P", "P", "In", "In", "In", "In", "In", "P", "P", "P", "P", "P", "In", "In", "In", "In", "In", "P", "P", "P", "P", "P", "In", "In", "In", "In", "In", "P", "P", "P", "P", "P", "In", "In", "In", "In", "In", "P", "P", "P", "P", "P", "Ta", "Ta", "N", "N", "N", "N", "N", "N", "Ta", "Ta", "Ta", "Ta", "Ta", "Ta", "N", "N", "Ta", "Ta", "Ta", "Ta", "Ta", "Ta", "Ta", "Ta", "Ta", "N", "N", "N", "N", "N", "N", "N", "N", "N", "N", "N", "N", "N", "N", "N", "N", "N", "N", "Ta", "Ta", "Ta", "Ta", "Ta", "Ta", "Ta", "Ta", "Ta", "N", "N", "N", "N", "N", "N", "N", "N", "N", "Ta", "Ta", "Ta", "Ta", "Ta", "Ta", "Ta", "Ta", "Ta"], "cartesian_positions_angstrom": [[-5.461, 3.23, -16.833], [-3.936, 5.875, -16.802], [-1.303, 4.535, -16.776], [-2.446, 1.667, -16.801], [1.689, 3.269, -16.691], [-8.079, 4.603, -16.742], [-5.47, 10.014, -16.611], [-2.498, 8.776, -16.729], [-0.402, 2.529, -16.805], [0.266, 7.399, -16.554], [0.734, 5.227, -16.747], [-3.291, 3.721, -16.779], [-3.33, 10.807, -16.733], [-1.891, 6.677, -16.714], [2.454, 7.964, -16.742], [-6.079, 5.343, -16.641], [-0.455, 9.484, -16.675], [-4.526, 8.06, -16.575], [-3.188, 3.904, -14.686], [0.73, 5.251, -14.634], [-5.311, 3.233, -14.611], [-2.542, 1.792, -14.598], [-0.51, 2.438, -14.637], [1.478, 3.207, -14.52], [-4.046, 6.005, -14.549], [-3.156, 10.997, -14.568], [-0.326, 9.397, -14.558], [2.474, 8.087, -14.57], [-4.961, 10.198, -14.476], [-1.979, 6.47, -14.527], [-0.154, 7.201, -14.433], [-6.219, 5.284, -14.47], [-4.8, 8.072, -14.446], [0.195, 0.39, -13.807], [-1.178, 4.425, -13.806], [-2.64, 2.727, -12.256], [0.666, 3.646, -12.169], [-4.701, 3.471, -12.114], [-4.432, 10.889, -12.044], [-0.247, 6.474, -12.031], [-4.256, 5.664, -11.93], [0.286, 1.556, -11.635], [1.9, 6.251, -10.578], [-2.341, 10.634, -10.504], [-2.185, 6.159, -10.444], [-6.05, 6.153, -10.135], [-1.751, 1.971, -10.063], [-2.146, 8.405, -9.102], [2.132, 4.224, -8.942], [2.018, 8.202, -8.819], [-2.006, 4.183, -8.797], [-6.26, 4.08, -8.685], [-0.119, 8.365, -7.462], [-4.11, 4.134, -7.314], [-4.139, 8.388, -7.455], [-0.058, -0.03, -7.311], [0.091, 4.214, -7.36], [-4.176, 2.037, -5.896], [-4.164, 6.293, -5.942], [-4.173, 10.4, -5.885], [0.0, 2.105, -5.911], [-0.006, 6.306, -5.92], [2.087, 6.262, -4.428], [-2.087, 2.087, -4.428], [-2.087, 6.262, -4.428], [-2.087, 10.436, -4.428], [-6.262, 6.262, -4.428], [2.087, 8.349, -2.952], [-2.087, 4.174, -2.952], [-2.087, 8.349, -2.952], [-6.262, 4.174, -2.952], [2.087, 4.174, -2.952], [-4.174, 8.349, -1.476], [0.0, 0.0, -1.476], [0.0, 4.174, -1.476], [0.0, 8.349, -1.476], [-4.174, 4.174, -1.476], [-4.174, 10.436, 0.0], [0.0, 2.087, 0.0], [0.0, 6.262, 0.0], [-4.174, 2.087, 0.0], [-4.174, 6.262, 0.0], [-2.087, 6.262, 1.476], [-2.087, 10.436, 1.476], [-6.262, 6.262, 1.476], [2.087, 6.262, 1.476], [-2.087, 2.087, 1.476], [-2.087, 8.349, 2.952], [-6.262, 4.174, 2.952], [2.087, 4.174, 2.952], [2.087, 8.349, 2.952], [-2.087, 4.174, 2.952], [0.0, 4.174, 4.428], [0.0, 8.349, 4.428], [-4.174, 4.174, 4.428], [-4.174, 8.349, 4.428], [0.0, 0.0, 4.428], [0.007, 6.25, 5.912], [-4.175, 2.086, 5.872], [-4.18, 6.27, 5.912], [-4.195, 10.453, 5.929], [0.019, 2.07, 5.93], [-6.24, 6.282, 7.422], [2.063, 6.242, 7.424], [-2.11, 1.968, 7.349], [-2.087, 6.26, 7.375], [-2.069, 10.555, 7.348], [-2.046, 8.45, 8.736], [-2.132, 4.069, 8.74], [2.083, 4.173, 8.946], [2.035, 8.296, 8.955], [-6.214, 4.226, 8.955], [-4.074, 8.447, 10.27], [-0.106, 4.066, 10.277], [4.171, 8.349, 10.386], [-0.108, 8.393, 10.402], [-4.073, 4.14, 10.404], [-0.962, 6.156, 11.55], [-3.217, 6.374, 11.562], [-0.312, 2.076, 11.806], [-3.861, 10.438, 11.793], [-0.001, 10.426, 12.385], [-2.082, 2.642, 13.904], [-2.099, 9.888, 13.906], [-1.473, 7.745, 13.989], [-2.704, 4.768, 13.973], [1.313, 6.347, 14.032], [-5.496, 6.176, 14.037], [2.727, 8.872, 14.019], [-6.897, 3.661, 14.01], [3.255, 6.791, 13.966], [-7.45, 5.731, 13.998], [-0.715, 5.591, 14.056], [-3.465, 6.909, 14.073], [-4.753, 4.071, 14.033], [0.574, 8.455, 14.049], [-0.067, 3.523, 14.166], [-4.1, 9.014, 14.192], [-4.176, 2.081, 16.046], [-1.486, 7.538, 16.152], [-2.69, 4.994, 16.15], [2.62, 8.98, 16.178], [-6.822, 3.517, 16.166], [-5.662, 6.272, 16.241], [1.508, 6.248, 16.236], [-4.285, 9.096, 16.236], [0.158, 3.462, 16.211], [2.112, 4.179, 16.158], [-4.732, 11.224, 16.029], [-2.043, 2.825, 16.154], [0.548, 1.316, 16.111], [-2.113, 9.691, 16.14], [-4.721, 4.232, 16.117], [0.536, 8.269, 16.161], [-3.616, 7.021, 16.316], [-0.551, 5.529, 16.253], [1.274, 6.247, 18.523], [-4.222, 8.946, 18.522], [-1.327, 7.849, 18.352], [-0.176, 3.558, 18.385], [-5.421, 6.297, 18.501], [-2.909, 4.711, 18.354], [2.94, 9.022, 18.373], [-2.945, 11.926, 18.383], [-0.126, 10.466, 18.311], [-7.576, 5.691, 18.348], [-5.031, 4.178, 18.265], [-2.176, 2.645, 18.382], [-4.931, 11.073, 18.252], [-2.224, 9.863, 18.356], [0.771, 8.429, 18.347], [-6.339, 8.288, 18.383], [-3.338, 6.907, 18.478], [-0.862, 5.651, 18.386], [-6.121, 8.401, 20.555], [-3.64, 7.01, 20.697], [-0.65, 5.466, 20.561], [-7.758, 5.399, 20.502], [-4.88, 4.148, 20.517], [-2.006, 2.954, 20.521], [-4.995, 11.185, 20.468], [-1.913, 9.672, 20.52], [0.6, 8.211, 20.542], [-2.85, 11.685, 20.581], [0.139, 10.376, 20.542], [2.628, 9.106, 20.546], [-4.08, 9.147, 20.696], [-1.478, 7.537, 20.565], [1.367, 6.193, 20.757], [-5.698, 6.269, 20.666], [-2.765, 5.002, 20.531], [0.148, 3.412, 20.556]]}, "structure_relaxed_in_r2scan": {"lattice_angstrom": [[4.174, 8.349, 0.0], [-8.349, 4.174, 0.0], [1.198, -1.171, 39.536]], "species": ["N", "N", "N", "N", "N", "N", "N", "N", "Ta", "N", "Ta", "Ta", "Ta", "Ta", "Ta", "Ta", "Ta", "Ta", "N", "N", "Ta", "Ta", "N", "Ta", "Ta", "N", "N", "N", "Ta", "N", "Ta", "N", "N", "Ta", "Ta", "P", "P", "P", "P", "P", "P", "P", "In", "In", "In", "In", "In", "P", "P", "P", "P", "P", "In", "In", "In", "In", "In", "P", "P", "P", "P", "P", "In", "In", "In", "In", "In", "P", "P", "P", "P", "P", "In", "In", "In", "In", "In", "P", "P", "P", "P", "P", "In", "In", "In", "In", "In", "P", "P", "P", "P", "P", "In", "In", "In", "In", "In", "P", "P", "P", "P", "P", "In", "In", "In", "In", "In", "P", "P", "P", "P", "P", "In", "In", "In", "In", "In", "P", "P", "P", "P", "P", "Ta", "Ta", "N", "N", "N", "N", "N", "N", "Ta", "Ta", "Ta", "Ta", "Ta", "Ta", "N", "N", "Ta", "Ta", "Ta", "Ta", "Ta", "Ta", "Ta", "Ta", "Ta", "N", "N", "N", "N", "N", "N", "N", "N", "N", "N", "N", "N", "N", "N", "N", "N", "N", "N", "Ta", "Ta", "Ta", "Ta", "Ta", "Ta", "Ta", "Ta", "Ta", "N", "N", "N", "N", "N", "N", "N", "N", "N", "Ta", "Ta", "Ta", "Ta", "Ta", "Ta", "Ta", "Ta", "Ta"], "cartesian_positions_angstrom": [[-5.234, 3.08, -16.829], [-3.818, 5.928, -16.847], [-1.112, 4.518, -16.797], [-2.57, 1.507, -16.794], [1.642, 3.152, -16.752], [-7.977, 4.565, -16.816], [-5.363, 10.038, -16.76], [-2.511, 8.678, -16.81], [-0.534, 2.41, -16.862], [0.477, 7.342, -16.598], [0.813, 5.272, -16.693], [-3.081, 3.678, -16.821], [-3.223, 10.809, -16.678], [-1.682, 6.622, -16.727], [2.606, 7.94, -16.608], [-5.904, 5.209, -16.551], [-0.481, 9.242, -16.631], [-4.465, 8.113, -16.625], [-3.122, 3.907, -14.726], [0.904, 5.236, -14.644], [-5.344, 3.319, -14.592], [-2.452, 1.898, -14.652], [-0.442, 2.443, -14.67], [1.603, 3.022, -14.527], [-4.042, 5.93, -14.567], [-3.122, 10.972, -14.522], [-0.24, 9.373, -14.624], [2.635, 8.081, -14.587], [-4.894, 10.06, -14.539], [-1.863, 6.358, -14.61], [-0.081, 7.187, -14.5], [-6.245, 5.213, -14.352], [-4.732, 7.973, -14.511], [0.227, 0.3, -13.684], [-1.1, 4.439, -13.816], [-2.584, 2.829, -12.282], [0.762, 3.554, -12.232], [-4.643, 3.53, -12.106], [-4.405, 10.758, -12.068], [-0.301, 6.433, -12.083], [-4.276, 5.708, -11.883], [0.222, 1.534, -11.56], [1.862, 6.229, -10.64], [-2.299, 10.62, -10.516], [-2.196, 6.186, -10.438], [-6.07, 6.197, -10.113], [-1.844, 1.984, -10.058], [-2.145, 8.417, -9.077], [2.1, 4.254, -8.923], [1.992, 8.178, -8.854], [-2.024, 4.194, -8.8], [-6.266, 4.092, -8.71], [-0.116, 8.354, -7.451], [-4.126, 4.14, -7.316], [-4.153, 8.405, -7.451], [-0.076, -0.023, -7.35], [0.065, 4.212, -7.349], [-4.176, 2.04, -5.898], [-4.171, 6.3, -5.942], [-4.175, 10.422, -5.89], [-0.006, 2.095, -5.914], [-0.008, 6.302, -5.904], [2.087, 6.262, -4.428], [-2.087, 2.087, -4.428], [-2.087, 6.262, -4.428], [-2.087, 10.436, -4.428], [-6.262, 6.262, -4.428], [2.087, 8.349, -2.952], [-2.087, 4.174, -2.952], [-2.087, 8.349, -2.952], [-6.262, 4.174, -2.952], [2.087, 4.174, -2.952], [-4.174, 8.349, -1.476], [0.0, 0.0, -1.476], [0.0, 4.174, -1.476], [0.0, 8.349, -1.476], [-4.174, 4.174, -1.476], [-4.174, 10.436, 0.0], [0.0, 2.087, 0.0], [0.0, 6.262, 0.0], [-4.174, 2.087, 0.0], [-4.174, 6.262, 0.0], [-2.087, 6.262, 1.476], [-2.087, 10.436, 1.476], [-6.262, 6.262, 1.476], [2.087, 6.262, 1.476], [-2.087, 2.087, 1.476], [-2.087, 8.349, 2.952], [-6.262, 4.174, 2.952], [2.087, 4.174, 2.952], [2.087, 8.349, 2.952], [-2.087, 4.174, 2.952], [0.0, 4.174, 4.428], [0.0, 8.349, 4.428], [-4.174, 4.174, 4.428], [-4.174, 8.349, 4.428], [0.0, 0.0, 4.428], [-0.023, 6.242, 5.91], [-4.148, 2.093, 5.859], [-4.174, 6.267, 5.905], [-4.183, 10.449, 5.912], [-0.004, 2.085, 5.918], [-6.254, 6.263, 7.395], [2.06, 6.214, 7.384], [-2.106, 2.049, 7.391], [-2.104, 6.191, 7.422], [-2.043, 10.587, 7.323], [-2.015, 8.457, 8.668], [-2.27, 4.075, 8.903], [2.075, 4.153, 8.917], [2.079, 8.286, 8.866], [-6.18, 4.24, 8.928], [-4.048, 8.487, 10.186], [-0.118, 4.037, 10.267], [4.199, 8.311, 10.319], [-0.038, 8.433, 10.278], [-4.236, 4.33, 10.732], [-0.821, 6.221, 11.545], [-3.021, 6.576, 11.528], [-0.267, 1.985, 11.792], [-3.855, 10.414, 11.775], [0.04, 10.086, 12.392], [-2.025, 2.477, 13.848], [-2.012, 9.716, 13.888], [-1.415, 7.523, 14.148], [-2.629, 4.596, 13.699], [1.379, 6.183, 14.087], [-5.373, 6.01, 13.95], [2.764, 8.71, 14.05], [-6.787, 3.471, 13.962], [3.316, 6.637, 13.975], [-7.314, 5.591, 13.976], [-0.683, 5.331, 14.032], [-3.412, 6.658, 14.04], [-4.609, 3.847, 13.778], [0.626, 8.263, 14.013], [-0.002, 3.369, 14.136], [-4.005, 8.9, 14.218], [-4.116, 1.957, 15.855], [-1.387, 7.341, 16.273], [-2.68, 4.764, 15.981], [2.7, 8.768, 16.244], [-6.775, 3.491, 16.071], [-5.56, 6.135, 16.17], [1.623, 6.119, 16.244], [-4.167, 8.986, 16.202], [0.262, 3.258, 16.149], [2.19, 4.052, 16.287], [-4.633, 11.079, 16.055], [-1.981, 2.601, 16.089], [0.612, 1.174, 16.044], [-2.034, 9.619, 16.151], [-4.748, 4.076, 16.136], [0.608, 8.162, 16.088], [-3.498, 6.877, 16.312], [-0.472, 5.345, 16.199], [1.445, 6.096, 18.522], [-4.13, 8.763, 18.455], [-1.231, 7.714, 18.36], [-0.067, 3.392, 18.311], [-5.326, 6.046, 18.395], [-2.667, 4.581, 18.206], [3.054, 8.886, 18.454], [-2.687, 11.802, 18.262], [-0.045, 10.271, 18.11], [-7.47, 5.532, 18.23], [-4.715, 3.957, 18.528], [-2.116, 2.505, 18.414], [-4.773, 10.921, 18.295], [-2.12, 9.714, 18.485], [0.87, 8.349, 18.287], [-6.227, 8.072, 18.526], [-3.241, 6.715, 18.501], [-0.701, 5.529, 18.339], [-6.038, 8.337, 20.685], [-3.474, 6.871, 20.725], [-0.638, 5.309, 20.551], [-7.541, 5.271, 20.406], [-4.823, 4.073, 20.73], [-1.894, 2.764, 20.539], [-4.86, 11.001, 20.545], [-1.786, 9.507, 20.669], [0.778, 8.215, 20.484], [-2.652, 11.552, 20.473], [0.198, 10.328, 20.42], [2.881, 8.968, 20.643], [-3.915, 8.996, 20.543], [-1.329, 7.397, 20.448], [1.395, 6.129, 20.756], [-5.596, 6.199, 20.581], [-2.767, 4.796, 20.458], [0.256, 3.268, 20.466]]}}, {"contact_face": "(111)", "contact_strains_percent": [5.6, -1.4], "area_angstrom2": 104.6, "formula": "In60N72P54Ta61", "electron_barrier_eV": 0.13, "hole_barrier_eV": 1.2, "interface_energy_J_per_m2": 0.96, "rough_electron_barriers_at_the_semiconductors_upper_and_lower_faces_from_the_field_in_its_middle_eV": [0.03, 0.23], "k_mesh": [4, 2, 1], "largest_force_eV_per_angstrom": 0.233, "relaxation_settled": false, "thickest_mixed_layer_angstrom": 0.0, "contact_atoms": 133, "contact_atoms_over_3.6_angstrom_from_the_semiconductors": 98, "structure_from_the_learned_potential": {"lattice_angstrom": [[4.174, 8.349, 0.0], [-8.349, 8.349, 0.0], [1.852, 4.364, 42.615]], "species": ["N", "N", "N", "N", "N", "N", "N", "N", "N", "N", "N", "N", "Ta", "Ta", "Ta", "Ta", "Ta", "Ta", "Ta", "Ta", "Ta", "Ta", "Ta", "Ta", "N", "N", "N", "N", "N", "N", "N", "N", "N", "N", "N", "N", "In", "In", "In", "In", "In", "In", "P", "P", "P", "P", "P", "P", "In", "In", "In", "In", "In", "In", "P", "P", "P", "P", "P", "P", "In", "In", "In", "In", "In", "In", "P", "P", "P", "P", "P", "P", "In", "In", "In", "In", "In", "In", "P", "P", "P", "P", "P", "P", "In", "In", "In", "In", "In", "In", "P", "P", "P", "P", "P", "P", "In", "In", "In", "In", "In", "In", "P", "P", "P", "P", "P", "P", "In", "In", "In", "In", "In", "In", "P", "P", "P", "P", "P", "P", "In", "In", "In", "In", "In", "In", "P", "P", "P", "P", "P", "P", "In", "In", "In", "In", "In", "In", "P", "P", "P", "P", "P", "P", "In", "In", "In", "In", "In", "In", "Ta", "N", "N", "N", "N", "N", "N", "N", "N", "N", "N", "N", "N", "Ta", "Ta", "Ta", "Ta", "Ta", "Ta", "Ta", "Ta", "Ta", "Ta", "Ta", "Ta", "N", "N", "N", "N", "N", "N", "N", "N", "N", "N", "N", "N", "Ta", "Ta", "Ta", "Ta", "Ta", "Ta", "Ta", "Ta", "Ta", "Ta", "Ta", "Ta", "N", "N", "N", "N", "N", "N", "N", "N", "N", "N", "N", "N", "Ta", "Ta", "Ta", "Ta", "Ta", "Ta", "Ta", "Ta", "Ta", "Ta", "Ta", "Ta", "N", "N", "N", "N", "N", "N", "N", "N", "N", "N", "N", "N", "Ta", "Ta", "Ta", "Ta", "Ta", "Ta", "Ta", "Ta", "Ta", "Ta", "Ta", "Ta"], "cartesian_positions_angstrom": [[-1.719, 11.218, -17.485], [1.951, 5.886, -17.437], [0.293, 3.095, -17.546], [-2.63, 2.977, -17.56], [-0.025, 8.728, -17.508], [-6.185, 8.696, -17.607], [-4.731, 11.263, -17.551], [-1.386, 5.666, -17.445], [-3.037, 8.594, -17.555], [3.227, 8.558, -17.558], [-4.554, 6.0, -17.501], [-3.412, 14.259, -17.502], [-0.192, 12.319, -16.436], [0.152, 6.742, -16.34], [-3.269, 12.329, -16.302], [1.938, 3.973, -16.386], [-1.62, 9.546, -16.063], [-1.267, 4.017, -16.042], [-6.057, 6.594, -16.08], [-4.75, 9.572, -16.138], [1.498, 9.548, -16.198], [0.458, 1.266, -16.241], [-2.876, 6.683, -16.194], [3.173, 6.766, -15.91], [-6.298, 10.447, -15.338], [-1.076, 2.108, -15.305], [-3.187, 10.442, -15.267], [-0.026, 10.451, -15.291], [-7.697, 7.761, -15.277], [-4.834, 13.27, -15.215], [-4.559, 7.74, -15.241], [0.337, 4.821, -15.212], [-1.406, 7.751, -15.124], [1.656, 7.79, -15.064], [-2.858, 4.858, -15.109], [-1.701, 13.247, -15.098], [-4.269, 4.299, -13.428], [0.03, 8.172, -13.386], [-4.9, 12.566, -13.076], [0.682, 4.208, -13.108], [-4.828, 8.287, -13.05], [-7.586, 8.296, -13.05], [-0.008, 10.427, -12.045], [-4.149, 10.435, -11.856], [-0.014, 2.086, -11.87], [-0.004, 6.265, -11.748], [-4.17, 6.201, -11.758], [-4.18, 14.608, -11.739], [2.063, 10.451, -10.444], [-2.062, 10.42, -10.428], [-6.261, 10.44, -10.325], [-2.092, 6.254, -10.293], [2.1, 6.347, -10.255], [-2.106, 14.524, -10.26], [-2.085, 8.37, -8.888], [-2.089, 4.14, -8.888], [2.086, 4.193, -8.865], [-6.258, 8.33, -8.868], [2.07, 8.441, -8.851], [-2.069, 12.432, -8.845], [0.003, 0.016, -7.38], [0.0, 4.168, -7.385], [-0.014, 8.364, -7.373], [0.014, 12.507, -7.371], [-4.176, 8.353, -7.385], [-4.178, 12.508, -7.376], [0.003, 2.092, -5.903], [-0.003, 6.262, -5.921], [0.001, 10.434, -5.894], [-4.169, 6.257, -5.92], [-4.175, 10.428, -5.904], [-4.174, 14.611, -5.922], [-6.262, 6.262, -4.428], [-6.262, 10.436, -4.428], [2.087, 6.262, -4.428], [-2.087, 2.087, -4.428], [-2.087, 6.262, -4.428], [-2.087, 10.436, -4.428], [-6.262, 8.349, -2.952], [2.087, 4.174, -2.952], [2.087, 8.349, -2.952], [-2.087, 4.174, -2.952], [-2.087, 8.349, -2.952], [-2.087, 12.524, -2.952], [0.0, 12.524, -1.476], [-4.174, 8.349, -1.476], [-4.174, 12.524, -1.476], [0.0, 0.0, -1.476], [0.0, 4.174, -1.476], [0.0, 8.349, -1.476], [-4.174, 6.262, 0.0], [-4.174, 10.436, 0.0], [-4.174, 14.611, 0.0], [0.0, 2.087, 0.0], [0.0, 6.262, 0.0], [0.0, 10.436, 0.0], [-2.087, 2.087, 1.476], [-2.087, 6.262, 1.476], [-2.087, 10.436, 1.476], [-2.087, 14.611, 1.476], [-6.262, 10.436, 1.476], [2.087, 6.262, 1.476], [-2.087, 4.174, 2.952], [-2.087, 8.349, 2.952], [-2.087, 12.524, 2.952], [-6.262, 8.349, 2.952], [2.087, 4.174, 2.952], [2.087, 8.349, 2.952], [0.0, 0.0, 4.428], [0.0, 4.174, 4.428], [0.0, 8.349, 4.428], [-4.174, 4.174, 4.428], [-4.174, 8.349, 4.428], [-4.174, 12.524, 4.428], [-0.009, 2.088, 5.907], [0.001, 6.26, 5.915], [-0.007, 10.439, 5.911], [-4.184, 6.262, 5.916], [-4.156, 10.433, 5.915], [-4.163, 14.607, 5.912], [-2.091, 14.597, 7.398], [-6.262, 10.41, 7.35], [2.098, 6.238, 7.373], [-2.099, 2.119, 7.373], [-2.094, 6.29, 7.371], [-2.076, 10.452, 7.4], [2.091, 8.355, 8.815], [-6.23, 12.475, 8.837], [-6.268, 8.341, 8.872], [-2.104, 4.217, 8.871], [-2.092, 8.36, 8.888], [-2.089, 12.528, 8.923], [0.023, 4.151, 10.272], [0.033, 8.366, 10.314], [-4.191, 8.418, 10.344], [4.145, 8.33, 10.324], [0.009, 12.524, 10.381], [-4.192, 12.411, 10.382], [0.128, 6.283, 11.741], [-4.264, 14.593, 11.776], [-0.058, 2.041, 11.791], [0.032, 10.405, 11.846], [-4.229, 6.416, 11.952], [-4.168, 10.311, 12.035], [-2.096, 2.815, 13.123], [2.105, 5.518, 13.156], [-6.392, 11.091, 13.159], [-2.35, 13.848, 13.192], [-1.966, 11.107, 13.223], [-1.798, 5.567, 13.17], [-4.088, 7.321, 14.285], [-5.676, 8.315, 15.119], [-2.637, 8.32, 15.251], [-4.044, 5.55, 15.227], [-0.818, 5.508, 15.382], [-2.988, 13.907, 15.393], [-2.211, 2.742, 15.362], [-1.299, 11.1, 15.395], [3.668, 8.375, 15.401], [0.898, 2.741, 15.403], [2.199, 5.575, 15.384], [0.508, 8.351, 15.423], [-4.364, 11.154, 15.459], [2.136, 9.233, 16.232], [-7.158, 9.154, 16.16], [-4.563, 14.851, 16.487], [-2.812, 12.12, 16.28], [0.669, 6.596, 16.275], [-0.685, 3.738, 16.236], [-5.871, 12.079, 16.321], [-3.896, 3.871, 16.345], [-1.182, 9.228, 16.391], [-4.203, 9.273, 16.494], [-2.473, 6.457, 16.488], [-5.625, 6.521, 16.489], [0.755, 4.597, 17.736], [-4.439, 12.894, 17.704], [2.064, 7.56, 17.662], [-2.216, 4.505, 17.637], [-0.7, 1.83, 17.752], [-5.92, 10.234, 17.618], [0.428, 10.281, 17.56], [-7.237, 7.591, 17.651], [-1.332, 12.951, 17.706], [-2.783, 10.356, 17.728], [-0.87, 7.298, 17.709], [-4.029, 7.373, 17.745], [-2.963, 14.022, 18.79], [-1.141, 11.034, 18.928], [0.468, 8.535, 18.877], [2.361, 5.699, 18.819], [-4.438, 11.099, 19.013], [-2.483, 8.414, 18.774], [-0.889, 5.523, 19.006], [0.942, 2.709, 18.959], [-5.614, 8.398, 18.787], [-3.845, 5.487, 18.807], [-2.332, 2.765, 18.97], [3.647, 8.27, 18.966], [-5.582, 6.502, 20.158], [0.222, 12.184, 20.204], [2.073, 9.226, 20.184], [-4.444, 14.677, 20.232], [-2.783, 12.179, 20.001], [-1.12, 9.17, 20.258], [0.688, 6.602, 20.042], [-6.041, 12.261, 20.138], [-4.116, 9.155, 20.209], [-2.536, 6.627, 20.128], [-0.649, 3.655, 20.109], [-7.204, 9.147, 20.084], [-4.363, 12.798, 21.431], [-2.643, 10.338, 21.335], [-0.922, 7.274, 21.456], [0.722, 4.818, 21.397], [-5.824, 10.313, 21.306], [-4.053, 7.326, 21.528], [-2.241, 4.673, 21.269], [-0.467, 1.841, 21.256], [-7.307, 7.502, 21.477], [-1.378, 12.962, 21.487], [0.447, 10.252, 21.245], [2.261, 7.324, 21.381], [-2.985, 14.012, 22.616], [-1.057, 11.054, 22.675], [0.577, 8.459, 22.637], [2.428, 5.461, 22.599], [-4.232, 10.907, 22.688], [-2.531, 8.468, 22.536], [-0.886, 5.452, 22.772], [0.892, 2.834, 22.641], [-5.671, 8.416, 22.576], [-3.831, 5.335, 22.649], [-2.148, 2.766, 22.507], [3.61, 8.534, 22.63], [-5.788, 12.014, 23.791], [-4.134, 9.136, 23.976], [-2.451, 6.586, 23.824], [-0.762, 3.65, 23.995], [-7.246, 9.171, 23.936], [-5.458, 6.451, 23.764], [0.46, 11.903, 23.989], [2.138, 9.364, 23.988], [-4.539, 14.988, 23.83], [-2.761, 12.121, 23.752], [-1.131, 9.239, 23.984], [0.779, 6.47, 23.735]]}, "structure_relaxed_in_r2scan": {"lattice_angstrom": [[4.174, 8.349, 0.0], [-8.349, 8.349, 0.0], [1.519, 4.201, 42.604]], "species": ["N", "N", "N", "N", "N", "N", "N", "N", "N", "N", "N", "N", "Ta", "Ta", "Ta", "Ta", "Ta", "Ta", "Ta", "Ta", "Ta", "Ta", "Ta", "Ta", "N", "N", "N", "N", "N", "N", "N", "N", "N", "N", "N", "N", "In", "In", "In", "In", "In", "In", "P", "P", "P", "P", "P", "P", "In", "In", "In", "In", "In", "In", "P", "P", "P", "P", "P", "P", "In", "In", "In", "In", "In", "In", "P", "P", "P", "P", "P", "P", "In", "In", "In", "In", "In", "In", "P", "P", "P", "P", "P", "P", "In", "In", "In", "In", "In", "In", "P", "P", "P", "P", "P", "P", "In", "In", "In", "In", "In", "In", "P", "P", "P", "P", "P", "P", "In", "In", "In", "In", "In", "In", "P", "P", "P", "P", "P", "P", "In", "In", "In", "In", "In", "In", "P", "P", "P", "P", "P", "P", "In", "In", "In", "In", "In", "In", "P", "P", "P", "P", "P", "P", "In", "In", "In", "In", "In", "In", "Ta", "N", "N", "N", "N", "N", "N", "N", "N", "N", "N", "N", "N", "Ta", "Ta", "Ta", "Ta", "Ta", "Ta", "Ta", "Ta", "Ta", "Ta", "Ta", "Ta", "N", "N", "N", "N", "N", "N", "N", "N", "N", "N", "N", "N", "Ta", "Ta", "Ta", "Ta", "Ta", "Ta", "Ta", "Ta", "Ta", "Ta", "Ta", "Ta", "N", "N", "N", "N", "N", "N", "N", "N", "N", "N", "N", "N", "Ta", "Ta", "Ta", "Ta", "Ta", "Ta", "Ta", "Ta", "Ta", "Ta", "Ta", "Ta", "N", "N", "N", "N", "N", "N", "N", "N", "N", "N", "N", "N", "Ta", "Ta", "Ta", "Ta", "Ta", "Ta", "Ta", "Ta", "Ta", "Ta", "Ta", "Ta"], "cartesian_positions_angstrom": [[-1.616, 11.324, -17.557], [2.002, 5.926, -17.447], [0.286, 3.069, -17.448], [-2.662, 3.075, -17.536], [-0.05, 8.89, -17.517], [-6.161, 8.832, -17.619], [-4.716, 11.383, -17.556], [-1.289, 5.669, -17.464], [-3.094, 8.782, -17.574], [3.251, 8.734, -17.55], [-4.53, 6.206, -17.495], [-3.461, 14.497, -17.441], [-0.202, 12.474, -16.454], [0.205, 6.848, -16.336], [-3.289, 12.458, -16.381], [1.893, 4.045, -16.392], [-1.56, 9.636, -16.056], [-1.293, 4.127, -16.013], [-6.016, 6.648, -16.08], [-4.717, 9.648, -16.108], [1.467, 9.581, -16.213], [0.411, 1.334, -16.097], [-2.844, 6.797, -16.25], [3.223, 6.776, -15.946], [-6.299, 10.529, -15.316], [-1.108, 2.218, -15.264], [-3.161, 10.552, -15.318], [-0.037, 10.602, -15.271], [-7.712, 7.851, -15.233], [-4.857, 13.338, -15.191], [-4.552, 7.864, -15.223], [0.319, 4.914, -15.206], [-1.375, 7.848, -15.126], [1.669, 7.859, -15.07], [-2.868, 4.927, -15.118], [-1.7, 13.319, -15.093], [-4.285, 4.242, -13.464], [0.056, 8.211, -13.378], [-4.914, 12.582, -13.067], [0.693, 4.264, -13.074], [-4.818, 8.276, -13.01], [-7.566, 8.294, -12.979], [-0.004, 10.431, -12.021], [-4.118, 10.451, -11.87], [-0.045, 2.108, -11.882], [-0.018, 6.305, -11.737], [-4.162, 6.16, -11.782], [-4.175, 14.6, -11.706], [2.053, 10.453, -10.425], [-2.044, 10.416, -10.411], [-6.262, 10.454, -10.372], [-2.104, 6.254, -10.29], [2.088, 6.359, -10.256], [-2.075, 14.509, -10.27], [-2.093, 8.366, -8.869], [-2.095, 4.146, -8.869], [2.086, 4.191, -8.867], [-6.254, 8.342, -8.889], [2.068, 8.44, -8.828], [-2.065, 12.435, -8.826], [0.017, 0.015, -7.395], [0.004, 4.161, -7.393], [-0.019, 8.352, -7.369], [0.016, 12.514, -7.362], [-4.188, 8.363, -7.393], [-4.183, 12.512, -7.385], [0.005, 2.089, -5.899], [-0.003, 6.252, -5.91], [-0.001, 10.432, -5.887], [-4.173, 6.27, -5.909], [-4.179, 10.434, -5.898], [-4.174, 14.615, -5.918], [-6.262, 6.262, -4.428], [-6.262, 10.436, -4.428], [2.087, 6.262, -4.428], [-2.087, 2.087, -4.428], [-2.087, 6.262, -4.428], [-2.087, 10.436, -4.428], [-6.262, 8.349, -2.952], [2.087, 4.174, -2.952], [2.087, 8.349, -2.952], [-2.087, 4.174, -2.952], [-2.087, 8.349, -2.952], [-2.087, 12.524, -2.952], [0.0, 12.524, -1.476], [-4.174, 8.349, -1.476], [-4.174, 12.524, -1.476], [0.0, 0.0, -1.476], [0.0, 4.174, -1.476], [0.0, 8.349, -1.476], [-4.174, 6.262, 0.0], [-4.174, 10.436, 0.0], [-4.174, 14.611, 0.0], [0.0, 2.087, 0.0], [0.0, 6.262, 0.0], [0.0, 10.436, 0.0], [-2.087, 2.087, 1.476], [-2.087, 6.262, 1.476], [-2.087, 10.436, 1.476], [-2.087, 14.611, 1.476], [-6.262, 10.436, 1.476], [2.087, 6.262, 1.476], [-2.087, 4.174, 2.952], [-2.087, 8.349, 2.952], [-2.087, 12.524, 2.952], [-6.262, 8.349, 2.952], [2.087, 4.174, 2.952], [2.087, 8.349, 2.952], [0.0, 0.0, 4.428], [0.0, 4.174, 4.428], [0.0, 8.349, 4.428], [-4.174, 4.174, 4.428], [-4.174, 8.349, 4.428], [-4.174, 12.524, 4.428], [-0.008, 2.09, 5.906], [0.009, 6.258, 5.91], [-0.01, 10.442, 5.904], [-4.176, 6.259, 5.912], [-4.166, 10.438, 5.905], [-4.169, 14.608, 5.91], [-2.088, 14.612, 7.393], [-6.26, 10.412, 7.361], [2.097, 6.249, 7.39], [-2.104, 2.122, 7.377], [-2.082, 6.259, 7.375], [-2.084, 10.454, 7.392], [2.104, 8.372, 8.819], [-6.263, 12.481, 8.839], [-6.252, 8.346, 8.872], [-2.099, 4.2, 8.897], [-2.085, 8.349, 8.844], [-2.093, 12.537, 8.899], [0.024, 4.114, 10.346], [0.021, 8.359, 10.278], [-4.154, 8.375, 10.334], [4.165, 8.41, 10.328], [-0.012, 12.518, 10.387], [-4.208, 12.459, 10.354], [0.046, 6.302, 11.739], [-4.333, 14.652, 11.726], [0.054, 2.032, 11.906], [0.034, 10.387, 11.82], [-4.216, 6.399, 11.991], [-4.102, 10.338, 11.918], [-2.095, 2.736, 13.116], [2.034, 5.546, 13.113], [-6.168, 11.138, 13.24], [-2.493, 13.774, 13.15], [-1.965, 11.074, 13.179], [-1.885, 5.485, 13.107], [-4.409, 7.37, 14.312], [-6.004, 8.384, 15.068], [-2.965, 8.317, 15.288], [-4.327, 5.562, 15.203], [-1.165, 5.593, 15.31], [-3.246, 13.916, 15.319], [-2.54, 2.764, 15.343], [-1.596, 11.124, 15.378], [3.37, 8.43, 15.366], [0.543, 2.818, 15.387], [1.886, 5.672, 15.323], [0.178, 8.445, 15.397], [-4.751, 11.188, 15.327], [1.87, 9.259, 16.211], [-7.452, 9.282, 16.055], [-4.865, 14.863, 16.468], [-3.226, 12.104, 16.197], [0.352, 6.699, 16.197], [-1.018, 3.821, 16.244], [-6.247, 12.236, 16.411], [-4.195, 3.9, 16.309], [-1.555, 9.242, 16.401], [-4.561, 9.34, 16.484], [-2.776, 6.422, 16.521], [-5.977, 6.547, 16.435], [0.392, 4.638, 17.687], [-4.662, 12.872, 17.655], [1.706, 7.587, 17.612], [-2.538, 4.405, 17.636], [-1.017, 1.866, 17.677], [-6.344, 10.376, 17.592], [0.047, 10.275, 17.636], [-7.538, 7.68, 17.553], [-1.635, 12.992, 17.658], [-3.082, 10.417, 17.645], [-1.155, 7.318, 17.645], [-4.438, 7.365, 17.748], [-3.325, 14.057, 18.762], [-1.549, 11.069, 19.021], [0.095, 8.548, 18.904], [2.088, 5.693, 18.701], [-4.716, 11.041, 18.983], [-2.836, 8.44, 18.752], [-1.294, 5.581, 18.944], [0.497, 2.708, 19.01], [-5.95, 8.527, 18.728], [-4.113, 5.508, 18.743], [-2.577, 2.648, 19.029], [3.366, 8.338, 18.86], [-5.907, 6.497, 20.086], [-0.033, 12.158, 20.128], [1.761, 9.049, 20.166], [-4.862, 14.797, 20.202], [-3.171, 12.246, 19.97], [-1.416, 9.145, 20.284], [0.36, 6.46, 20.067], [-6.281, 12.224, 19.986], [-4.446, 9.161, 20.19], [-2.884, 6.647, 20.122], [-1.023, 3.777, 20.107], [-7.55, 9.151, 20.152], [-4.696, 12.823, 21.384], [-2.941, 10.3, 21.296], [-1.269, 7.264, 21.497], [0.56, 4.598, 21.39], [-6.105, 10.326, 21.296], [-4.451, 7.319, 21.496], [-2.587, 4.704, 21.289], [-0.911, 1.868, 21.217], [-7.541, 7.429, 21.472], [-1.66, 12.921, 21.423], [0.184, 10.239, 21.261], [1.755, 7.267, 21.507], [-3.306, 13.994, 22.58], [-1.35, 11.015, 22.669], [0.219, 8.451, 22.648], [2.125, 5.47, 22.635], [-4.533, 10.912, 22.664], [-2.927, 8.451, 22.561], [-1.05, 5.308, 22.719], [0.556, 2.712, 22.656], [-5.945, 8.455, 22.571], [-4.16, 5.302, 22.649], [-2.481, 2.711, 22.62], [3.384, 8.451, 22.522], [-6.11, 12.013, 23.746], [-4.484, 9.197, 24.043], [-2.683, 6.503, 23.682], [-1.103, 3.567, 24.057], [-7.495, 9.144, 23.89], [-5.74, 6.428, 23.721], [0.09, 11.846, 24.066], [1.921, 9.147, 23.954], [-4.854, 14.972, 23.868], [-3.074, 12.143, 23.665], [-1.488, 9.214, 23.988], [0.446, 6.474, 23.756]]}}, {"contact_face": "(110)", "contact_strains_percent": [0.7, -5.1], "area_angstrom2": 52.3, "formula": "In24N30P27Ta27", "electron_barrier_eV": 0.38, "hole_barrier_eV": 0.95, "interface_energy_J_per_m2": 1.04, "rough_electron_barriers_at_the_semiconductors_upper_and_lower_faces_from_the_field_in_its_middle_eV": [0.56, 0.2], "k_mesh": [6, 4, 1], "largest_force_eV_per_angstrom": 0.148, "relaxation_settled": true, "thickest_mixed_layer_angstrom": 0.0, "contact_atoms": 57, "contact_atoms_over_3.6_angstrom_from_the_semiconductors": 36, "structure_from_the_learned_potential": {"lattice_angstrom": [[4.174, 4.174, 0.0], [-8.349, 4.174, 0.0], [3.892, -1.611, 37.526]], "species": ["Ta", "Ta", "N", "N", "Ta", "N", "N", "Ta", "N", "Ta", "Ta", "N", "N", "N", "Ta", "Ta", "Ta", "N", "N", "P", "P", "P", "In", "In", "In", "P", "P", "P", "In", "In", "In", "P", "P", "P", "In", "In", "In", "P", "P", "P", "In", "In", "In", "P", "P", "P", "In", "In", "In", "P", "P", "P", "In", "In", "In", "P", "P", "P", "In", "In", "In", "P", "P", "P", "In", "In", "In", "P", "P", "P", "N", "N", "Ta", "N", "N", "Ta", "Ta", "Ta", "Ta", "Ta", "N", "N", "N", "N", "N", "Ta", "Ta", "N", "N", "N", "Ta", "Ta", "N", "N", "N", "N", "Ta", "Ta", "Ta", "Ta", "N", "N", "N", "N", "Ta", "Ta", "Ta", "Ta"], "cartesian_positions_angstrom": [[-7.505, 4.573, -16.057], [-0.194, 5.499, -16.013], [-3.838, 4.985, -16.084], [-1.698, 7.174, -15.997], [-5.462, 6.582, -15.921], [-0.747, 1.859, -15.909], [1.382, 3.954, -15.993], [-2.217, 3.436, -15.801], [-4.226, 7.498, -14.561], [-2.628, 5.935, -14.51], [0.374, 2.8, -14.461], [-3.361, 2.439, -14.427], [-6.399, 5.515, -14.376], [-1.126, 4.387, -14.296], [-4.74, 4.125, -14.272], [-7.455, 4.199, -13.123], [-0.194, 5.639, -13.021], [-1.641, 7.087, -12.978], [-3.866, 5.192, -12.903], [-0.829, 1.708, -12.38], [0.565, 3.344, -11.958], [-3.983, 6.329, -11.649], [-2.734, 2.046, -10.414], [2.228, 2.23, -10.267], [-1.784, 6.16, -10.263], [-6.264, 4.199, -8.939], [-2.08, 4.049, -8.869], [2.102, 4.281, -8.808], [-4.174, 4.196, -7.404], [4.21, 4.2, -7.382], [-0.006, 4.12, -7.364], [-4.172, 6.27, -5.921], [0.014, 2.072, -5.875], [-4.189, 2.085, -5.932], [-2.087, 2.087, -4.428], [-2.087, 6.262, -4.428], [-6.262, 6.262, -4.428], [-2.087, 4.174, -2.952], [-6.262, 4.174, -2.952], [2.087, 4.174, -2.952], [4.174, 4.174, -1.476], [0.0, 4.174, -1.476], [-4.174, 4.174, -1.476], [0.0, 2.087, 0.0], [-4.174, 2.087, 0.0], [-4.174, 6.262, 0.0], [-2.087, 6.262, 1.476], [2.087, 2.087, 1.476], [-2.087, 2.087, 1.476], [-6.262, 4.174, 2.952], [2.087, 4.174, 2.952], [-2.087, 4.174, 2.952], [0.0, 4.174, 4.428], [-4.174, 4.174, 4.428], [0.0, 0.0, 4.428], [-4.169, 2.08, 5.914], [-4.18, 6.283, 5.897], [-0.01, 2.07, 5.906], [2.082, 2.107, 7.365], [-2.084, 2.006, 7.41], [-2.098, 6.319, 7.375], [-2.1, 4.178, 8.739], [-6.152, 4.243, 8.891], [2.103, 4.092, 8.948], [-0.081, 4.172, 10.318], [-8.212, 4.243, 10.407], [-4.029, 4.155, 10.414], [-0.984, 2.084, 11.388], [-3.095, 6.314, 11.674], [-0.832, 6.224, 11.905], [-0.5, 6.05, 13.549], [-2.523, 3.867, 13.639], [-1.062, 2.396, 13.788], [-5.485, 6.817, 13.811], [0.456, 0.874, 13.832], [-3.948, 5.38, 13.858], [1.622, 1.798, 15.07], [3.662, 3.906, 15.069], [-3.666, 2.808, 15.084], [-1.442, 4.997, 15.095], [-2.028, 1.276, 15.178], [0.087, 3.382, 15.119], [-5.162, 4.399, 15.232], [-3.047, 6.514, 15.173], [-2.395, 3.751, 16.728], [1.211, 4.249, 16.699], [-6.114, 3.222, 16.701], [0.698, 0.617, 16.73], [-5.516, 6.89, 16.817], [-0.313, 5.854, 16.768], [-3.942, 5.334, 16.853], [-0.829, 2.238, 16.844], [-2.139, 1.348, 18.306], [-5.277, 4.46, 18.332], [0.025, 3.494, 18.41], [-3.107, 6.62, 18.426], [3.692, 3.977, 18.379], [-3.641, 2.915, 18.33], [1.557, 1.837, 18.338], [-1.546, 5.002, 18.33], [-2.374, 3.778, 19.901], [2.787, 2.681, 19.917], [-0.327, 5.85, 19.956], [0.754, 0.676, 20.025], [-0.884, 2.177, 19.884], [-4.015, 5.315, 19.922], [1.301, 4.326, 19.956], [-6.047, 3.309, 20.022]]}, "structure_relaxed_in_r2scan": {"lattice_angstrom": [[4.174, 4.174, 0.0], [-8.349, 4.174, 0.0], [3.76, -1.539, 37.555]], "species": ["Ta", "Ta", "N", "N", "Ta", "N", "N", "Ta", "N", "Ta", "Ta", "N", "N", "N", "Ta", "Ta", "Ta", "N", "N", "P", "P", "P", "In", "In", "In", "P", "P", "P", "In", "In", "In", "P", "P", "P", "In", "In", "In", "P", "P", "P", "In", "In", "In", "P", "P", "P", "In", "In", "In", "P", "P", "P", "In", "In", "In", "P", "P", "P", "In", "In", "In", "P", "P", "P", "In", "In", "In", "P", "P", "P", "N", "N", "Ta", "N", "N", "Ta", "Ta", "Ta", "Ta", "Ta", "N", "N", "N", "N", "N", "Ta", "Ta", "N", "N", "N", "Ta", "Ta", "N", "N", "N", "N", "Ta", "Ta", "Ta", "Ta", "N", "N", "N", "N", "Ta", "Ta", "Ta", "Ta"], "cartesian_positions_angstrom": [[-7.648, 4.49, -16.051], [-0.252, 5.404, -16.022], [-3.907, 4.913, -16.071], [-1.776, 7.138, -15.968], [-5.412, 6.571, -15.912], [-0.881, 1.734, -15.796], [1.347, 3.863, -15.958], [-2.218, 3.339, -15.881], [-4.304, 7.412, -14.484], [-2.664, 5.898, -14.544], [0.318, 2.735, -14.509], [-3.471, 2.434, -14.456], [-6.49, 5.478, -14.425], [-1.178, 4.309, -14.278], [-4.837, 4.116, -14.261], [-7.5, 4.132, -13.112], [-0.249, 5.621, -13.054], [-1.678, 7.027, -12.947], [-3.919, 5.123, -12.92], [-0.817, 1.689, -12.323], [0.589, 3.354, -12.0], [-3.97, 6.259, -11.645], [-2.749, 2.033, -10.436], [2.233, 2.251, -10.274], [-1.792, 6.184, -10.237], [-6.276, 4.223, -8.931], [-2.053, 4.028, -8.888], [2.096, 4.287, -8.798], [-4.159, 4.209, -7.423], [4.203, 4.21, -7.376], [0.002, 4.117, -7.353], [-4.173, 6.276, -5.923], [0.011, 2.074, -5.867], [-4.19, 2.095, -5.937], [-2.087, 2.087, -4.428], [-2.087, 6.262, -4.428], [-6.262, 6.262, -4.428], [-2.087, 4.174, -2.952], [-6.262, 4.174, -2.952], [2.087, 4.174, -2.952], [4.174, 4.174, -1.476], [0.0, 4.174, -1.476], [-4.174, 4.174, -1.476], [0.0, 2.087, 0.0], [-4.174, 2.087, 0.0], [-4.174, 6.262, 0.0], [-2.087, 6.262, 1.476], [2.087, 2.087, 1.476], [-2.087, 2.087, 1.476], [-6.262, 4.174, 2.952], [2.087, 4.174, 2.952], [-2.087, 4.174, 2.952], [0.0, 4.174, 4.428], [-4.174, 4.174, 4.428], [0.0, 0.0, 4.428], [-4.162, 2.078, 5.915], [-4.183, 6.282, 5.886], [-0.004, 2.07, 5.903], [2.087, 2.103, 7.372], [-2.072, 1.995, 7.415], [-2.102, 6.305, 7.364], [-2.092, 4.169, 8.738], [-6.133, 4.222, 8.875], [2.135, 4.092, 8.958], [-0.062, 4.196, 10.306], [-8.168, 4.243, 10.417], [-4.025, 4.156, 10.418], [-0.945, 2.092, 11.356], [-3.098, 6.296, 11.683], [-0.855, 6.197, 11.929], [-0.56, 5.954, 13.584], [-2.568, 3.801, 13.498], [-1.148, 2.375, 13.758], [-5.53, 6.696, 13.716], [0.392, 0.777, 13.734], [-3.955, 5.251, 13.827], [1.583, 1.648, 14.962], [3.547, 3.851, 14.948], [-3.672, 2.752, 15.065], [-1.509, 4.85, 15.075], [-2.092, 1.172, 15.164], [0.06, 3.243, 15.158], [-5.236, 4.306, 15.214], [-3.128, 6.396, 15.212], [-2.533, 3.708, 16.674], [1.066, 4.218, 16.782], [-6.226, 3.189, 16.802], [0.555, 0.56, 16.571], [-5.641, 6.859, 16.625], [-0.419, 5.797, 16.676], [-4.119, 5.297, 16.891], [-0.975, 2.162, 16.857], [-2.334, 1.343, 18.345], [-5.49, 4.484, 18.389], [-0.202, 3.465, 18.445], [-3.325, 6.589, 18.485], [3.547, 3.968, 18.256], [-3.853, 2.924, 18.227], [1.413, 1.878, 18.205], [-1.74, 5.011, 18.203], [-2.669, 3.898, 19.894], [2.502, 2.774, 19.859], [-0.622, 5.928, 19.865], [0.478, 0.779, 19.963], [-1.164, 2.159, 19.926], [-4.356, 5.362, 20.03], [1.074, 4.354, 19.991], [-6.288, 3.374, 20.098]]}}], "notes_on_the_results": {"notes": ["in cells 1 and 3 the two interfaces together are rich in the semiconductor's anions, as the search could choose among a face's endings and add atoms; a real contact with fewer to draw on could have another barrier", "the relaxation of cells 1 and 2 stopped before it had settled, so those values aren't a fully relaxed interface's", "at this strain the contact's ideal crystal is unstable, and distorts in the cell as it does in the bulk; the interface energy is rough, since a thin film needn't distort just as that bulk does, and each 0.03 eV an atom between them is worth about 0.3 J/m², or 31% of the interface energy", "at electron barriers under 0.09 eV the Fermi level is inside r²SCAN's own conduction band, whose electrons may hold the barrier up", "the search could add or remove atoms at the chemical potentials given, as if from a reservoir, and the interface energy includes what that gained; had the two crystals been their only source, with pure elements left over, the same cells would give 1.57 J/m², or less if those elements reacted in turn"]}, "run_times": ["structure search with the learned potential PET-MAD, 6 runs (108 to 247 atoms): 575 to 1,244 s each on 16 vCPUs (AMD EPYC).", "r²SCAN relaxation in our DFT code, 2 runs (108 to 192 atoms): 429 to 1,178 s each on 16 vCPUs (AMD EPYC).", "r²SCAN single point in our DFT code (192 atoms): 344 s on 60 vCPUs (Intel Xeon).", "r²SCAN relaxation in our DFT code (247 atoms): 1,195 s on 60 vCPUs (AMD EPYC).", "r²SCAN single point in our DFT code (247 atoms): 140 s on 60 vCPUs (Intel Xeon).", "r²SCAN single point in our DFT code (108 atoms): 217 s on 16 vCPUs (Intel Xeon).", "relaxation of the strained bulk contact with the learned potential PET-MAD, 3 runs (2 atoms): 12 to 15 s each on 4 vCPUs (AMD EPYC).", "relaxations of a shaken bulk supercell with the learned potential PET-MAD, 3 runs (48 to 96 atoms): 38 to 129 s each on 16 vCPUs (AMD EPYC).", "r²SCAN relaxation of a bulk supercell of the contact in our DFT code, 3 runs (48 to 96 atoms): 235 to 333 s each on 16 vCPUs (Intel Xeon).", "r²SCAN single point of a bulk supercell of the contact in our DFT code, 6 runs (48 to 96 atoms): 51 to 244 s each on 16 vCPUs (AMD EPYC, Intel Xeon).", "r²SCAN single points of the bulk references in our DFT code (2 atoms): 4 s on 16 vCPUs (AMD EPYC)."]}